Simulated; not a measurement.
{"formula": "Bi4SnS7", "space_group": "P-3m1", "property": "refractive index and optical absorption", "method": {"name": "r²SCAN with spin–orbit coupling, by independent particles, with the shift that would give HSE06's gap without the coupling, and without excitons, local fields or phonons", "program": "dft", "known_error": "In our tests it missed 15 measured gaps of compounds of Tl, Pb or Bi by 0.4 eV on average, mostly too low, and eight refractive indices were 4% too high."}, "notes": ["Each transition is smeared by 0.1 eV, which limits how well an onset is placed.", "Local fields would lower the index and the absorption most for light polarised perpendicular to its layers. In our tests on four layered semiconductors, that index less the one within the layers was 0.2 to 0.6 too high, so a large birefringence may be half the real one, and a small one many times too small or of the wrong sign.", "The remaining notes are on the crystal's structure and ground state.", "The ground state's two gaps alone don't show whether spin–orbit coupling has inverted the bands.", "Without spin–orbit coupling, the gap in r²SCAN+rVV10 of a compound of Pb, Bi or Po can be far wider than the real one, as it is in PbTe and Bi₂Te₃.", "With spin–orbit coupling a gap in r²SCAN+rVV10 is usually too narrow, unless the bands are inverted, so it needn't be nearer the real one than the gap without."], "caution": "The crystal's structure or ground state is in some doubt; see the notes after the results.", "values": {"refractive_index_at_long_wavelengths": 4.14, "electronic_permittivity": 17.2, "refractive_index_at_589_nm": 4.73, "refractive_index_at_589_nm_by_polarisation": {"across c": 4.78, "along c": 4.64}, "birefringence_at_long_wavelengths": 0.338, "birefringence_at_589_nm": 0.137, "abbe_number": null, "onset_of_direct_absorption_at_1_per_μm_eV": 0.76, "onset_above_band_gap_eV": 0.26, "onset_of_direct_absorption_at_10_per_μm_eV": 1.4, "direct_absorption_at_589_nm_per_μm": 29, "efficiency_of_an_ideal_solar_cell_0.5_μm_thick_by_direct_absorption_percent": 13.3}, "structure": {"cell": {"a": 4.027, "c": 22.076}, "sites": [["Bi", "2d", "1/3", "2/3", 0.1619], ["Bi", "2d", "1/3", "2/3", 0.4158], ["Sn", "1a", 0, 0, 0], ["S", "1b", 0, 0, 0.5], ["S", "2c", 0, 0, 0.2261], ["S", "2d", "1/3", "2/3", 0.6489], ["S", "2d", "1/3", "2/3", 0.9234]], "relaxed_in": "r²SCAN+rVV10", "starting_structure": "a calculated one, made by putting other elements into a structure from the Materials Project or the Crystallography Open Database and relaxing it with the learned potential PET-OMat"}, "ground_state": {"method": "r²SCAN+rVV10", "program": "dft", "energy_above_hull_meV_per_atom": 42, "magnetic_order": "none"}, "notes_on_the_results": {"notes": ["Every transition is moved up by 0.22 eV, which without the coupling would make the least direct gap 1.09 eV, as in HSE06. The coupling narrows r²SCAN's least direct gap by 0.52 eV, to 0.35 eV, which the shift makes 0.57 eV. It narrows r²SCAN's band gap by 0.56 eV, and the same change turns the 1.07 eV in HSE06 into 0.51 eV.", "Some polarisation reaches 1 per μm at 0.72 eV, and at 0.83 eV all of them do, a spread of 0.10 eV. By axis, it is first reached at 0.72 eV across c and 0.83 eV along c.", "Up to 8 eV, the mean ε₂, smoothed, has peaks of 17 at 2.3 eV and 24 at 3.4 eV.", "Light of 589 nm lies above the direct gap, so the index there is the real part of a complex one, which we haven't tested and which can change fast with the wavelength. The mean index doesn't rise from 656 nm to 486, where it is 4.40 and 4.08, so it has no Abbe number.", "Sunlight (AM1.5G) offers 66.6 mA/cm² above the band gap of 0.51 eV, of which a film 500 nm thick on a mirror, with no reflection at its front, absorbs 58.8 by direct transitions. With only the radiative loss of a perfect absorber with that gap, a film's efficiency would be 13.3%.", "Without the coupling, by the same functional and shift, absorption would reach 1 per μm at 1.44 eV, which is 0.37 eV above its band gap of 1.07 eV; the spread between polarisations would be 0.21 eV; at 589 nm the absorption would be 15 per μm and the index 4.52; a film's efficiency would be 24.2%.", "The remaining notes are on the crystal's structure and ground state.", "Another structure of this formula, one built by analogy with a form of SnSb₄S₇, in space group P2_1/m, lies 16 meV per atom below the crystal."]}, "run_times": {"this_property": ["r²SCAN single point, 2 runs (12 atoms): 9 s (36 k-points) and 13 s (162 k-points) on 4 vCPUs (AMD EPYC).", "r²SCAN single point with band energies (12 atoms, 144 k-points, bands at 72 k-points): 9 s on 16 vCPUs (Intel Xeon).", "r²SCAN single point with band energies (12 atoms, 144 k-points, bands at 31 k-points): 21 s on 4 vCPUs (AMD EPYC).", "HSE06 single point with band energies (12 atoms, 98 k-points, bands at 6 k-points): 54 s on 16 vCPUs (AMD EPYC).", "r²SCAN+SOC single point with band energies (12 atoms, 98 k-points, with a search for the band edges over many further k-points): 13 s on 16 vCPUs (AMD EPYC).", "r²SCAN+SOC ground state and band symmetries (12 atoms, 72 k-points): 41 s on 16 vCPUs (AMD EPYC).", "r²SCAN+SOC single point with independent-particle optics (12 atoms, 144 k-points, 3,888-point k-mesh for the optics, 114 empty bands): 21 min on 32 vCPUs (AMD EPYC).", "r²SCAN single point with independent-particle optics (12 atoms, 144 k-points, 3,888-point k-mesh for the optics, 57 empty bands): 2.7 min on 16 vCPUs (AMD EPYC).", "r²SCAN single point with independent-particle optics (12 atoms, 144 k-points, 57 empty bands): 3.6 min on 4 vCPUs (AMD EPYC).", "Together these used 13 vCPU-hours."]}}